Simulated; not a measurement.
{"formula": "AgScHfS4", "space_group": "Imma", "property": "electric field gradients and quadrupole couplings", "method": {"name": "r²SCAN", "program": "dft", "known_error": "In our tests on 74 crystals, 83 quadrupole couplings of various elements lay typically 10% from the measured ones, and within 25% four times in five, though small ones can be far off."}, "notes": ["The gradients are for atoms at rest. Vzz is the tensor's principal value of largest size. A coupling is the size of eQVzz/h, for the isotope's tabulated quadrupole moment Q (Stone, IAEA, INDC(NDS)-0833, 2021). A site's number counts its element's sites in the structure's order.", "Spin–orbit coupling is left out, which can move the gradients at and beside Hf. In our tests it moved some heavy elements' by next to nothing, and Bi's in Bi₂Se₃ by over half.", "The remaining notes are on the crystal's structure and ground state.", "r²SCAN puts Cu's and Ag's filled d levels too high, so such a compound's gap is typically 0.6 to 1.1 eV too narrow, and can close."], "caution": "Some of these results are doubtful; see the notes after them.", "structure": {"cell": {"a": 7.532, "b": 7.59, "c": 10.718}, "sites": [["Ag", "4e", 0, 0.25, 0.6216], ["Sc", "4a", 0, 0, 0], ["Hf", "4c", 0.25, 0.25, 0.25], ["S", "8h", 0, 0.021, 0.2432], ["S", "8i", 0.2313, 0.25, 0.0139]], "relaxed_in": "r²SCAN", "starting_structure": "a calculated one from the Alexandria database"}, "values": {"sites": {"Ag": {"Vzz_1e21_V_per_m2": 0.86, "asymmetry": 0.85}, "Sc": {"Vzz_1e21_V_per_m2": 1.07, "asymmetry": 0.79, "Vzz_axis": "at 83° to its shortest bond (to S)", "isotope": "45Sc", "quadrupole_coupling_size_MHz": 5.7, "highest_NQR_line_MHz": 1.14}, "Hf": {"Vzz_1e21_V_per_m2": -7.24, "asymmetry": 0.32, "isotope": "177Hf", "quadrupole_coupling_size_MHz": 590, "highest_NQR_line_MHz": 125}, "S1": {"Vzz_1e21_V_per_m2": 1.61, "asymmetry": 0.68, "isotope": "33S", "quadrupole_coupling_size_MHz": 2.71, "highest_NQR_line_MHz": 1.45}, "S2": {"Vzz_1e21_V_per_m2": 1.95, "asymmetry": 0.19, "isotope": "33S", "quadrupole_coupling_size_MHz": 3.27, "highest_NQR_line_MHz": 1.65}}}, "ground_state": {"method": "r²SCAN", "program": "dft", "energy_above_hull_meV_per_atom": 0, "magnetic_order": "none"}, "notes_on_the_results": {"notes": ["Where the asymmetry is near 1, Vzz's sign and axis say little."]}, "run_times": {"this_property": ["r²SCAN single point with electric field gradients (14 atoms, 5×5×5 k-mesh): 19 s on 4 vCPUs (AMD EPYC)."]}}